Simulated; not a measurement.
{"formula": "Mn3Ru4Al", "space_group": "Pmmm", "property": "electric field gradients and quadrupole couplings", "method": {"name": "r²SCAN", "program": "dft", "known_error": "In our tests on 74 crystals, none a known magnet or with a U, 83 quadrupole couplings lay typically 10% from the measured ones, but small ones can be far off, and in four salts with nearly degenerate d orbitals Fe's Mössbauer splittings were mostly 1.6 to 3 times too large."}, "notes": ["The gradients are for atoms at rest. Vzz is the tensor's principal value of largest size. A coupling is the size of eQVzz/h, for the isotope's tabulated quadrupole moment Q (Stone, IAEA, INDC(NDS)-0833, 2021). A site's number counts its element's sites in the structure's order.", "The gradients are those of the magnetic state, whose order, uneven filling of the orbitals or slight distortion can give a site a gradient or an asymmetry that the structure's symmetry forbids. Where it makes a site's atoms differ, the largest is given. An NQR line leaves out the hyperfine field of that order, which would split it.", "The remaining notes are on the crystal's structure and ground state.", "r²SCAN can give a metal moments that are too large, or that the real one lacks, and can choose the wrong order.", "r²SCAN's large moments on Mn made several metals' volumes over 5% too large in our tests."], "caution": "Some of these results are doubtful; see the notes after them.", "values": {"sites": {"Mn1": {"Vzz_1e21_V_per_m2": 0.56, "asymmetry": 0.96, "isotope": "55Mn", "quadrupole_coupling_size_MHz": 4.49, "highest_NQR_line_MHz": 1.2}, "Mn2": {"Vzz_1e21_V_per_m2": 0.2, "asymmetry": 0.33, "isotope": "55Mn", "quadrupole_coupling_size_MHz": 1.58, "highest_NQR_line_MHz": 0.463}, "Ru1": {"Vzz_1e21_V_per_m2": 1.83, "asymmetry": 0.39, "isotope": "101Ru", "quadrupole_coupling_size_MHz": 20.3, "highest_NQR_line_MHz": 5.93}, "Ru2": {"Vzz_1e21_V_per_m2": 3.76, "asymmetry": 0.67, "isotope": "101Ru", "quadrupole_coupling_size_MHz": 41.8, "highest_NQR_line_MHz": 11.7}, "Ru3": {"Vzz_1e21_V_per_m2": -1.71, "asymmetry": 0.33, "isotope": "101Ru", "quadrupole_coupling_size_MHz": 19.1, "highest_NQR_line_MHz": 5.6}, "Al": {"Vzz_1e21_V_per_m2": -0.49, "asymmetry": 0.83, "Vzz_axis": "along b", "isotope": "27Al", "quadrupole_coupling_size_MHz": 1.74, "highest_NQR_line_MHz": 0.474}}}, "structure": {"cell": {"a": 3.017, "b": 4.202, "c": 8.413}, "sites": [["Mn", "1a", 0, 0, 0], ["Mn", "2r", 0, 0.5, 0.2507], ["Ru", "1f", 0.5, 0.5, 0], ["Ru", "1h", 0.5, 0.5, 0.5], ["Ru", "2s", 0.5, 0, 0.2461], ["Al", "1c", 0, 0, 0.5]], "relaxed_in": "r²SCAN", "starting_structure": "a calculated one from the Alexandria database"}, "ground_state": {"method": "r²SCAN", "program": "dft", "energy_above_hull_meV_per_atom": 21, "magnetic_order": "ferrimagnetic"}, "notes_on_the_results": {"notes": ["By Löwdin's projections, Al's p orbital along the axis of Vzz holds 0.83 electrons, and the two across it 0.79 each on average. These counts move charge from anions to cations, so they compare only between sites with like neighbours, and to about 0.03 electron. In our tests an imbalance of under 0.2 electron followed the gradient poorly.", "At Mn1, Mn2, Ru1, Ru2 and Ru3, a coarser mesh of k-points may change the gradient by up to a quarter, or by 0.04 × 10²¹ V/m² where it is small.", "Where the asymmetry is near 1, Vzz's sign and axis say little."]}, "run_times": {"this_property": ["r²SCAN single point with electric field gradients, 2 runs (8 atoms, spin-polarised): 58 s (1,728 k-points) and 91 s (3,528 k-points) on 16 vCPUs (AMD EPYC).", "r²SCAN single point (8 atoms, 800 k-points, spin-polarised): 20 s on 16 vCPUs (AMD EPYC).", "Together these used 45 vCPU-minutes."]}}